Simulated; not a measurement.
{"formula": "RbPuO(AsO4)", "space_group": "C2/c", "property": "magnetic ground state among collinear orders", "method": {"name": "r²SCAN+U (U = 1 eV on Pu)", "program": "dft", "known_error": "Our tests don't give its error for the magnetic order of a compound of Np or Pu, and it can choose the wrong order, or give one to a crystal that really has none."}, "notes": ["The moments are spins alone, and a site's is that within a sphere whose radius is about 0.4 of its atom's shortest bond.", "A label such as O1 counts that element's sites, in the structure's order.", "The values with spin–orbit coupling rest on a further run, with no atom moved and the spins started along c. All the others leave it out. A small change in an actinide's spin doesn't show that the coupling matters little.", "The moments on plutonium are the spins alone, without the orbital moment, which opposes the spin and is usually as large or larger. The real moments on plutonium, and their order, may be quite different, or they may vanish."], "caution": "Some of these results are doubtful; see the notes after them.", "values": {"magnetic_order": "ferromagnetic", "kind_of_order_is_decided_in_this_method": false, "net_moment_μB_per_formula_unit": 4.0, "magnetisation_T": 0.35, "site_moments_μB": {"Pu": 3.47, "O1": -0.11}, "with_spin_orbit": {"sizes_of_spin_moments_μB": {"Pu": 3.31}, "net_spin_moment_μB_per_formula_unit": 3.85}, "without_it_on_the_same_k_points": {"sizes_of_spin_moments_μB": {"Pu": 3.47}, "net_spin_moment_μB_per_formula_unit": 4.0}, "list_of_orders": [{"order": "parallel spins", "energy_meV_per_magnetic_atom": 0}, {"order": "spins opposed in none of the Pu–Pu pairs at 3.98 Å and half at 6.26 Å", "energy_meV_per_magnetic_atom": 0.1}, {"order": "spins opposed in none of the Pu–Pu pairs at 3.98 Å and all at 6.26 Å", "energy_meV_per_magnetic_atom": 0.4}, {"order": "spins opposed in half of the Pu–Pu pairs at 3.98 Å and half at 6.26 Å", "energy_meV_per_magnetic_atom": 7.9}, {"order": "spins opposed in all of the Pu–Pu pairs at 3.98 Å and all at 6.26 Å", "energy_meV_per_magnetic_atom": 13.9}]}, "structure": {"cell": {"a": 7.514, "b": 10.011, "c": 7.964, "beta": 115.61}, "sites": [["Rb", "4e", 0, 0.3354, 0.25], ["Pu", "4a", 0, 0, 0], ["As", "4e", 0, 0.6888, 0.25], ["O", "4e", 0, 0.0623, 0.25], ["O", "8f", 0.084, 0.2135, 0.625], ["O", "8f", 0.1821, 0.4125, 0.8953]], "relaxed_in": "r²SCAN+U (U = 1 eV on Pu)", "starting_structure": "a calculated one from the Alexandria database"}, "ground_state": {"method": "r²SCAN+U", "program": "dft", "energy_above_hull_meV_per_atom": 31}, "notes_on_the_results": {"notes": ["By their coarse meshes of k-points, the list's energies can be several meV off.", "The magnetic order is undecided, since the lowest states are too close to rank with confidence. One of them has opposed spins and no net moment, and the values are for another. The pairs that O bridges at over 140° are Pu–O–Pu at 3.98 Å (145°).", "This is the lowest state found from nine collinear starts. The list's distances and energies, per Pu, are from rougher runs with fewer k-points, on the structure relaxed from parallel spins. With the full k-points, and relaxed only where that promised a gain, the best other state lies 0.1 meV per Pu higher. The list leaves out further states, from +8.0 up.", "The electrons with a U may settle in several states, and this is the lowest that a search found in this cell."]}}